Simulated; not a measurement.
{"formula": "K5TaO5", "space_group": "C2/c", "property": "Bader charges", "method": {"name": "r²SCAN, with Bader's analysis of the density", "program": "our DFT code", "known_error": "In our tests on over 100 crystals, our DFT code's and VASP's mean charges of an element differed by 0.01 e in the median, and by about 0.3 e at most, in perchlorates, where our DFT code's match a calculation with all the electrons."}, "notes": ["A Bader charge is not an oxidation state: in a salt it's usually smaller, and in an alloy it also counts how the atoms share the space.", "Our own script averages the atoms' charges, and gives any maximum of the density on a bond between two like atoms of a non-metal or metalloid to those atoms.", "The values leave out spin–orbit coupling.", "The remaining notes are on the crystal's structure and ground state.", "In a wide-gap oxide of Ti, V, Nb, Ta, Mo or W, the gap in r²SCAN is typically 0 to 15% below the measured edge of absorption, by our tests."], "values": {"mean_charges_e": {"K": 0.82, "Ta": 2.83, "O": -1.38}, "mean_basin_volumes_Å3": {"K": 19.7, "Ta": 11.0, "O": 18.2}}, "structure": {"cell": {"a": 6.88, "b": 11.465, "c": 10.866, "beta": 108.07}, "sites": [["K", "4e", 0, 0.0641, 0.25], ["K", "8f", 0.108, 0.138, 0.5433], ["K", "8f", 0.1274, 0.404, 0.0948], ["Ta", "4e", 0, 0.652, 0.25], ["O", "4e", 0, 0.8195, 0.25], ["O", "8f", 0.1539, 0.3508, 0.6205], ["O", "8f", 0.2179, 0.4327, 0.8714]], "relaxed_in": "r²SCAN", "starting_structure": "a calculated one from the Open Quantum Materials Database"}, "ground_state": {"method": "r²SCAN", "program": "our DFT code", "energy_above_hull_meV_per_atom": 0, "magnetic_order": "none"}, "run_times": {"this_property": ["Our DFT code, r²SCAN single point with Bader charges (22 atoms, 96 k-points): 11 s on 16 vCPUs (AMD EPYC)."]}}